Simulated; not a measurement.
{"material": "amorphous SiO₂/largely crystalline HfO₂ with an oxide layer of 50% Lu and 50% Sr", "family": "dipole layers between amorphous silica and largely crystalline hafnia", "design": {"dopant": "Sr", "codopant": "Lu", "share": 50}, "added_cations_1e14_per_cm2": {"Lu": 3.63, "Sr": 3.63}, "method": "Learned potentials made this structure. NEP89 quenched the two films, and PET-MAD relaxed them, and then, with every mass set to 25 u, melted the middle of the stack at 5000 K, held it at 3200 K for 4.5 ps, cooled it to 1400 K in 9 ps and then to 100 K, and relaxed it. r²SCAN at 500 eV (PAW, Γ point, dipole correction) then relaxed it for up to 12 steps, towards 0.12 eV/Å. Atoms tagged 0 stayed where the potentials put them, and those tagged 2 moved as one body. The undoped stacks' and crystalline oxides' values were calculated beforehand in the DFT code, with the same PAW files. A threshold shift is the vacuum step of a blank, which is the same stack with a layer of HfO₂, less this stack's.", "check_against_measurements": "This method missed its check: for six elements, differences between mean shifts were 0.32 V off, where 0.25 was allowed and predicting no change gives 0.44. That supports a large change's direction, and not its size. The other quantities are unchecked. No measured shift was compared for Lu. Measured with Sr alone, in other stacks: the most negative of five caps of unknown dose (Kirsch et al., Applied Physics Letters, 2008), whose shifts were 0.25 to 0.6 V in size (Sivasubramani et al., VLSI Symposium 2007).", "limits": "There is no silicon channel, gate metal or fixed charge, and the layer was put at the interface by hand. The potentials have no explicit long-range electrostatics. PET-MAD's energies favour large dipoles more than r²SCAN's do, so it probably exaggerates differences between layers. The slab's free faces can set its gap. The melt's height is fixed by an assumed volume for each oxide, which the added thickness mostly repeats.", "note": "This is one small glass. Its step scatters from glass to glass by 0.6 to 1.2 V, depending on the layer, so only the mean of many is a prediction. A state's shares are as the DFT code divides it among the atoms, and another division would give other shares.", "zero_of_the_shifts": "The blank only adds HfO₂ to HfO₂, which should shift nothing, yet its vacuum step lies 0.26 ± 0.05 V from that of the stack with no layer, for an unknown cause. So the zero of these shifts is unsure by about that much, and those from the blank were mostly more negative than the measured ones.", "threshold_shift_of_all_cells_V": {"mean": -0.801, "standard_error": 0.08, "cells": 128, "mean_from_the_stack_with_no_layer": -0.537}, "r2SCAN": {"vacuum_step_hafnia_less_silica_eV": -1.242, "slab_gap_eV": 3.81, "highest_filled_state_shares": {"Si": 0.01, "O": 0.85, "Hf": 0.0, "Sr": 0.02, "Lu": 0.12}, "lowest_empty_state_shares": {"Si": 0.0, "O": 0.47, "Hf": 0.53, "Sr": 0.0, "Lu": 0.0}, "threshold_shift_V": -0.005, "largest_force_left_eV_per_angstrom": 0.091, "dopants": {"Lu": {"effective_coordination_number": 4.7, "oxygen_bond_angstrom": 2.159, "share_of_its_oxygens_on_Si": 0.57, "share_of_its_oxygens_on_Hf": 0.48}, "Sr": {"effective_coordination_number": 4.84, "oxygen_bond_angstrom": 2.538, "share_of_its_oxygens_on_Si": 0.37, "share_of_its_oxygens_on_Hf": 0.68}}, "Si_O_Si_bridges": 42, "oxygens_on_one_Si": 12, "O_O_bonds": 0}, "structure_from_the_learned_potentials": {"cell_angstrom": [10.5, 10.5, 29.0], "elements": "Si O O O O O O Si O Si O O Si O Si Si O O O O O O O Si O Si Si Si O Si O O Si O Si O O O Si Si O O O O O O Si Si O O O O O O Si Si O O O O O Si Si O O O O Si O Si O Si Hf O O Hf O O Hf Hf Hf O O Hf O O Hf O O O O O O Hf Hf O O Hf O O O O O O O O Hf O O Hf O O Hf Hf O O Hf O O O O O O Hf O Hf O O O Hf O O O Hf Hf Hf Hf O O O O O Hf Hf O Sr O Sr Lu Sr O O O Lu O O Lu O Sr O O Lu", "tags": "111010101010111010011001010101100011111010010110000111001101001101000001211112221112221121212212111211121112221221221211222121111212212121212222111111111111111111", "positions_angstrom": [[8.731, 4.276, 11.597], [1.46, 1.4, 11.51], [1.681, 6.339, 14.274], [4.388, 4.452, 6.061], [2.326, 7.153, 11.69], [7.135, 4.186, 5.994], [4.172, 1.193, 11.834], [8.097, 5.47, 6.369], [8.062, 3.507, 12.806], [2.338, 1.19, 5.805], [6.143, 1.498, 9.825], [5.652, 2.505, 7.438], [5.855, 7.786, 9.569], [9.027, 5.831, 11.852], [0.239, 6.996, 14.761], [0.326, 8.301, 8.43], [6.865, 9.044, 9.772], [5.387, 7.601, 8.038], [7.51, 8.94, 6.972], [7.549, 7.17, 13.724], [4.395, 7.892, 10.307], [2.685, 3.723, 7.773], [7.8, 0.941, 7.562], [1.061, 2.94, 10.96], [9.202, 10.196, 5.416], [5.73, 1.742, 11.427], [0.176, 9.542, 5.748], [2.868, 6.71, 13.144], [9.549, 5.746, 5.668], [2.877, 0.779, 10.957], [8.448, 8.484, 11.709], [5.148, 8.707, 5.776], [6.307, 1.23, 8.21], [0.181, 9.492, 7.362], [2.805, 8.211, 10.534], [5.47, 3.259, 11.93], [9.501, 8.334, 9.345], [2.721, 9.704, 11.163], [7.32, 5.208, 9.109], [5.132, 10.328, 6.033], [4.395, 3.558, 15.495], [1.743, 5.409, 5.833], [5.978, 4.854, 8.275], [2.17, 3.903, 11.525], [0.517, 6.892, 7.64], [3.216, 1.5, 9.54], [4.37, 7.882, 15.277], [0.481, 6.482, 6.066], [0.49, 7.967, 5.28], [2.345, 2.781, 5.348], [3.814, 0.568, 5.488], [6.808, 6.508, 9.971], [1.729, 8.286, 9.324], [10.052, 3.279, 11.423], [2.765, 4.144, 6.203], [6.256, 7.944, 6.708], [7.903, 4.162, 10.193], [3.669, 8.008, 13.773], [8.501, 5.274, 7.944], [6.723, 0.891, 12.369], [6.557, 0.323, 5.37], [7.849, 10.387, 6.301], [8.718, 7.222, 12.655], [8.912, 0.214, 10.436], [1.267, 0.123, 5.176], [0.966, 2.78, 9.357], [5.297, 0.058, 7.658], [2.272, 2.344, 8.518], [1.971, 1.234, 7.389], [5.749, 4.013, 6.884], [7.004, 6.656, 6.089], [8.449, 9.218, 10.259], [9.99, 2.252, 23.389], [5.92, 8.86, 18.858], [5.123, 0.728, 19.323], [9.174, 5.787, 19.873], [6.782, 0.843, 16.51], [3.592, 4.001, 23.816], [2.15, 7.5, 22.294], [4.74, 5.749, 23.382], [1.686, 4.374, 18.525], [7.834, 0.48, 20.15], [3.358, 7.642, 20.016], [9.988, 5.751, 23.398], [5.99, 5.75, 21.797], [6.032, 0.499, 23.763], [8.801, 2.268, 19.621], [9.908, 5.998, 15.723], [8.84, 7.502, 23.824], [4.347, 1.338, 16.771], [8.844, 0.508, 23.824], [2.697, 0.452, 20.207], [8.841, 4.0, 23.819], [4.739, 9.247, 23.388], [7.94, 9.017, 19.459], [0.74, 9.245, 21.812], [7.881, 4.145, 20.249], [3.919, 2.306, 19.739], [5.232, 9.186, 15.606], [0.783, 4.003, 23.762], [2.711, 3.996, 20.216], [0.833, 6.29, 18.358], [5.165, 3.399, 18.595], [3.268, 9.248, 22.0], [7.354, 7.209, 20.257], [0.908, 8.898, 18.194], [9.877, 7.635, 17.457], [8.519, 2.253, 22.0], [0.784, 0.501, 23.762], [7.405, 7.502, 22.291], [5.145, 6.496, 15.464], [3.592, 7.499, 23.815], [9.991, 9.251, 23.4], [2.492, 7.608, 18.196], [8.518, 9.254, 22.013], [3.264, 5.75, 21.999], [6.071, 2.729, 16.859], [0.746, 2.25, 21.807], [7.943, 2.725, 17.941], [1.681, 3.986, 16.496], [0.738, 5.754, 21.811], [3.271, 2.248, 22.006], [6.033, 4.006, 23.763], [1.45, 0.328, 18.412], [3.592, 0.498, 23.819], [4.307, 9.484, 20.062], [10.319, 1.143, 19.045], [2.452, 1.932, 14.169], [10.189, 4.037, 19.033], [7.406, 0.503, 22.296], [9.601, 7.786, 19.596], [8.517, 5.753, 22.01], [6.032, 7.496, 23.758], [5.386, 10.236, 17.333], [7.403, 4.003, 22.291], [2.707, 2.227, 16.074], [4.739, 2.25, 23.395], [7.171, 4.043, 15.862], [5.993, 2.256, 21.812], [3.076, 7.666, 16.258], [0.782, 7.502, 23.772], [5.993, 9.246, 21.806], [2.154, 3.999, 22.29], [2.155, 0.499, 22.292], [8.512, 5.991, 18.003], [5.421, 5.777, 19.423], [3.757, 5.388, 13.36], [6.358, 5.044, 13.833], [3.57, 3.262, 12.92], [1.05, 10.297, 14.209], [3.451, 9.518, 18.171], [2.445, 2.311, 18.348], [1.43, 0.719, 16.47], [8.973, 4.329, 16.829], [9.382, 0.362, 13.749], [8.382, 8.94, 17.538], [3.322, 5.36, 15.817], [3.294, 5.649, 17.977], [7.384, 9.761, 14.369], [0.354, 8.294, 15.714], [10.153, 7.555, 13.37], [8.768, 1.409, 12.165]]}, "structure_after_r2SCAN": {"cell_angstrom": [10.5, 10.5, 29.0], "elements": "Si O O O O O O Si O Si O O Si O Si Si O O O O O O O Si O Si Si Si O Si O O Si O Si O O O Si Si O O O O O O Si Si O O O O O O Si Si O O O O O Si Si O O O O Si O Si O Si Hf O O Hf O O Hf Hf Hf O O Hf O O Hf O O O O O O Hf Hf O O Hf O O O O O O O O Hf O O Hf O O Hf Hf O O Hf O O O O O O Hf O Hf O O O Hf O O O Hf Hf Hf Hf O O O O O Hf Hf O Sr O Sr Lu Sr O O O Lu O O Lu O Sr O O Lu", "tags": "111010101010111010011001010101100011111010010110000111001101001101000001211112221112221121212212111211121112221221221211222121111212212121212222111111111111111111", "positions_angstrom": [[8.761, 4.363, 11.585], [1.62, 1.636, 11.614], [1.951, 6.593, 14.347], [4.388, 4.452, 6.061], [2.473, 7.293, 11.755], [7.135, 4.186, 5.994], [4.263, 1.182, 11.83], [8.097, 5.47, 6.369], [8.116, 3.592, 12.802], [2.338, 1.19, 5.805], [6.18, 1.478, 9.818], [5.652, 2.505, 7.438], [5.876, 7.844, 9.561], [9.064, 5.918, 11.815], [0.472, 7.224, 14.748], [0.326, 8.301, 8.43], [6.917, 9.071, 9.788], [5.387, 7.601, 8.038], [7.51, 8.94, 6.972], [7.787, 7.256, 13.832], [4.423, 8.063, 10.285], [2.685, 3.723, 7.773], [7.8, 0.941, 7.562], [1.108, 3.087, 10.913], [9.202, 10.196, 5.416], [5.805, 1.75, 11.421], [0.176, 9.542, 5.748], [3.106, 6.901, 13.182], [9.549, 5.746, 5.668], [2.939, 0.872, 10.975], [8.539, 8.553, 11.747], [5.148, 8.707, 5.776], [6.307, 1.23, 8.21], [0.181, 9.492, 7.362], [2.825, 8.314, 10.529], [5.536, 3.296, 11.815], [9.508, 8.33, 9.35], [2.636, 9.817, 11.121], [7.314, 5.233, 9.108], [5.132, 10.328, 6.033], [4.776, 3.862, 15.779], [1.743, 5.409, 5.833], [5.978, 4.854, 8.275], [2.198, 4.148, 11.324], [0.517, 6.892, 7.64], [3.257, 1.578, 9.549], [4.636, 8.113, 15.298], [0.481, 6.482, 6.066], [0.49, 7.967, 5.28], [2.345, 2.781, 5.348], [3.814, 0.568, 5.488], [6.788, 6.535, 9.961], [1.731, 8.29, 9.332], [10.108, 3.392, 11.41], [2.765, 4.144, 6.203], [6.256, 7.944, 6.708], [7.926, 4.21, 10.196], [3.962, 8.178, 13.775], [8.501, 5.274, 7.944], [6.826, 0.952, 12.374], [6.557, 0.323, 5.37], [7.849, 10.387, 6.301], [8.872, 7.289, 12.678], [8.987, 0.245, 10.418], [1.267, 0.123, 5.176], [0.948, 2.736, 9.348], [5.297, 0.058, 7.658], [2.272, 2.344, 8.518], [1.971, 1.234, 7.389], [5.749, 4.013, 6.884], [7.004, 6.656, 6.089], [8.5, 9.249, 10.276], [10.391, 2.53, 23.465], [6.254, 9.084, 18.939], [5.464, 0.964, 19.382], [9.551, 6.073, 19.934], [7.145, 1.034, 16.615], [3.993, 4.278, 23.891], [2.55, 7.777, 22.37], [5.141, 6.027, 23.458], [2.033, 4.612, 18.608], [8.233, 0.74, 20.217], [3.623, 7.924, 20.116], [10.389, 6.029, 23.473], [6.391, 6.028, 21.873], [6.433, 0.776, 23.839], [9.196, 2.534, 19.714], [10.242, 6.244, 15.802], [9.241, 7.78, 23.9], [4.714, 1.552, 16.833], [9.244, 0.786, 23.899], [3.052, 0.717, 20.276], [9.242, 4.278, 23.895], [5.139, 9.524, 23.463], [8.292, 9.279, 19.5], [1.14, 9.522, 21.888], [8.263, 4.425, 20.325], [4.288, 2.562, 19.824], [5.512, 9.409, 15.637], [1.184, 4.28, 23.838], [3.069, 4.25, 20.293], [1.154, 6.538, 18.417], [5.559, 3.645, 18.726], [3.668, 9.526, 22.076], [7.757, 7.469, 20.326], [1.243, 9.16, 18.126], [10.201, 7.886, 17.465], [8.92, 2.53, 22.076], [1.184, 0.779, 23.838], [7.806, 7.779, 22.366], [5.407, 6.729, 15.503], [3.992, 7.777, 23.89], [10.391, 9.528, 23.475], [2.811, 7.856, 18.27], [8.919, 9.531, 22.089], [3.665, 6.027, 22.074], [6.436, 2.94, 16.982], [1.147, 2.528, 21.882], [8.315, 2.951, 18.044], [1.982, 4.215, 16.582], [1.139, 6.032, 21.886], [3.671, 2.526, 22.081], [6.433, 4.284, 23.838], [1.831, 0.578, 18.448], [3.993, 0.775, 23.894], [4.652, 9.735, 20.129], [10.708, 1.417, 19.073], [2.771, 2.318, 14.22], [10.558, 4.289, 19.132], [7.807, 0.78, 22.371], [9.963, 8.084, 19.6], [8.918, 6.03, 22.085], [6.432, 7.774, 23.834], [5.72, 10.441, 17.381], [7.804, 4.28, 22.366], [3.105, 2.508, 16.137], [5.139, 2.527, 23.47], [7.557, 4.212, 15.94], [6.393, 2.534, 21.888], [3.35, 7.927, 16.299], [1.183, 7.779, 23.848], [6.394, 9.523, 21.881], [2.555, 4.277, 22.365], [2.556, 0.776, 22.367], [8.868, 6.224, 18.074], [5.84, 6.032, 19.478], [3.954, 5.534, 13.348], [6.554, 5.148, 13.986], [3.63, 3.495, 12.688], [1.291, 10.668, 14.276], [3.784, 9.75, 18.244], [2.842, 2.575, 18.401], [1.835, 0.981, 16.51], [9.348, 4.547, 16.914], [9.597, 0.562, 13.717], [8.676, 9.148, 17.563], [3.587, 5.605, 15.903], [3.62, 5.912, 18.054], [7.753, 9.833, 14.522], [0.5, 8.595, 15.605], [10.358, 7.554, 13.303], [8.85, 1.502, 12.121]]}, "run_times": ["melt and quench of 2 cells with the learned potential PET-MAD, 64 runs (162 atoms): 1,963 to 6,374 s each on 4 vCPUs (AMD EPYC, Intel Xeon).", "r²SCAN relaxation, 128 runs (162 atoms): 132 to 959 s each on 16 vCPUs (AMD EPYC, Intel Xeon).", "HSE06 single point, 4 runs (162 atoms): 443 to 1,154 s each on 16 vCPUs (AMD EPYC, Intel Xeon)."]}